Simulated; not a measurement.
{"formula": "C32H30N6O6V2", "space_group": "P-1", "property": "effective masses", "method": {"name": "r²SCAN+rVV10 without spin–orbit coupling or phonons, as the bare bands' conductivity masses, averaged over each edge's carriers at 300 K", "program": "The DFT code and BoltzTraP2 26.3.1"}, "notes": ["A carrier's mass is the harmonic mean over directions.", "The distance to the next band is the least at one k-point, among the states within 0.1 eV of the edge.", "A density-of-states mass gives the effective density of states at 300 K, and can lie under the conductivity mass where a band isn't parabolic.", "Values are capped at 50 mₑ. A heavier mass is only rough, and the interpolation's noise can make it far too light.", "Coordinates of k are in the reciprocal axes of the conventional cell.", "The remaining notes are on the crystal's structure and ground state.", "In a crystal of molecules, the gap in r²SCAN+rVV10 was typically 35 to 45% narrower than by G₀W₀ in our tests."], "values": {"electron_mass_mₑ": 5.6, "electron_masses_by_direction_mₑ": {"at 7° from [11−1]": 2.4, "at 16° from the normal to the bc plane": 13, "at 15° from [011]": 22}, "electron_density_of_states_mass_mₑ": 5.3, "effective_density_of_conduction_states_at_300_K_per_cm3": 3e+20, "conduction_bottom_at": "zone-boundary point k = (0, 0.5, −0.5)", "distance_to_the_next_conduction_band_eV": 0.04, "hole_mass_mₑ": 36, "hole_masses_by_direction_mₑ": {"along a": 12, "at 13° from b": "over 50", "at 6° from the normal to the ab plane": "over 50"}, "hole_density_of_states_mass_mₑ": 12, "effective_density_of_valence_states_at_300_K_per_cm3": 1.1e+21, "valence_top_at": "zone-boundary point k = (0.5, 0, −0.5)", "distance_to_the_next_valence_band_eV": 1.12}, "structure": {"cell": {"a": 6.494, "b": 9.997, "c": 11.687, "alpha": 98.42, "beta": 101.59, "gamma": 101.95}, "sites": [["N", "2i", 0.1273, 0.2505, 0.0686], ["N", "2i", 0.2397, 0.1077, 0.2458], ["N", "2i", 0.2803, 0.3884, 0.2994], ["H", "2i", 0.0411, 0.6106, 0.9898], ["H", "2i", 0.0141, 0.9183, 0.2069], ["H", "2i", 0.1764, 0.8142, 0.4433], ["H", "2i", 0.1432, 0.551, 0.2692], ["H", "2i", 0.1735, 0.344, 0.5654], ["H", "2i", 0.1966, 0.4605, 0.8723], ["H", "2i", 0.1795, 0.9817, 0.0773], ["H", "2i", 0.2003, 0.6001, 0.5818], ["H", "2i", 0.273, 0.9138, 0.2895], ["H", "2i", 0.3992, 0.175, 0.425], ["H", "2i", 0.423, 0.8384, 0.67], ["H", "2i", 0.4594, 0.0517, 0.1439], ["H", "2i", 0.4374, 0.8287, 0.0083], ["H", "2i", 0.5077, 0.3512, 0.8659], ["H", "2i", 0.4931, 0.7341, 0.3564], ["V", "2i", 0.037, 0.7805, 0.7906], ["C", "2i", 0.0248, 0.8995, 0.5727], ["C", "2i", 0.0753, 0.9933, 0.3943], ["C", "2i", 0.0936, 0.3441, 1], ["C", "2i", 0.0986, 0.897, 0.4677], ["C", "2i", 0.1504, 0.9754, 0.2808], ["C", "2i", 0.2242, 0.3813, 0.9241], ["C", "2i", 0.2889, 0.1878, 0.062], ["C", "2i", 0.2941, 0.5247, 0.305], ["C", "2i", 0.2995, 0.0745, 0.1314], ["C", "2i", 0.3269, 0.4193, 0.604], ["C", "2i", 0.3411, 0.5604, 0.611], ["C", "2i", 0.398, 0.3203, 0.9212], ["C", "2i", 0.43, 0.2216, 0.9899], ["C", "2i", 0.4283, 0.1932, 0.3387], ["C", "2i", 0.4582, 0.3463, 0.3406], ["C", "2i", 0.4871, 0.6244, 0.3533], ["O", "2i", 0.0467, 0.7976, 0.6327], ["O", "2i", 0.1561, 0.6549, 0.8126], ["O", "2i", 0.1993, 0.9266, 0.8688]], "relaxed_in": "r²SCAN+rVV10", "starting_structure": "a measured one from the Crystallography Open Database"}, "ground_state": {"method": "r²SCAN+rVV10", "program": "dft", "energy_above_hull_meV_per_atom": 196, "magnetic_order": "none"}, "notes_on_the_results": {"notes": ["Holes, whose edge lies at the zone-boundary point k = (0.5, 0, −0.5): 12.4 mₑ along a, 460 at 13° from b and 1600 at 6° from the normal to the ab plane, with a harmonic mean of 35.9. Their density-of-states mass, with all bands and valleys, is 12.4 mₑ. At the edge's own wavevector, the next band lies 1.14 eV lower. Among the states within 0.1 eV of the edge, that vertical distance falls to about 1.12 eV."], "on_the_method": {"known_error": "We have no test on crystals of molecules or on bands as narrow as its electrons' and holes', whose masses depend strongly on the functional, and whose real carriers often hop as small polarons."}}, "run_times": {"this_property": ["r²SCAN+rVV10 single point with band energies, 5 runs (76 atoms, 18 k-points): from 31 s (bands at 43 k-points) to 2.4 min (bands at 292 k-points) on 16 vCPUs (Intel Xeon), summing to 8.7 min.", "BoltzTraP2, band interpolation and Boltzmann transport (76 atoms, 3 bands, 432 irreducible k-points): 3 s on 4 vCPUs (AMD EPYC).", "Together these used 2.3 vCPU-hours."]}}